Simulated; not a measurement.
{"material": "amorphous C₄₈B₂₆N₂₆ at 3.254 g/cm³", "nominal_atomic_percent": {"B": 26.0, "C": 48.0, "N": 26.0}, "how_its_cells_were_made": "Learned potentials (NEPs) cooled 6 melts of about 100 atoms (starting temperature 5300 to 5700 K) at 11 to 47 K/ps, at the stated density. Of several coolings of each, the amorphous one of lowest energy was annealed by the learned potential PET-MAD. The amorphous ones were 6 from NEP89. VASP, in r²SCAN+rVV10 without spin, then relaxed each glass's atoms at 0 K. Springs hindered gas molecules from forming while it was hot. The density is an input. So fast a quench leaves far more dangling bonds than a real film has, and the composition may really crystallise or unmix.", "cell": "Number 3 of 6. One cell's values scatter about the glass's.", "atoms_in_the_cell": {"B": 26, "C": 48, "N": 26}, "structure": {"method": "A learned potential's quench, last relaxed in r²SCAN+rVV10 by our DFT code.", "cubic_cell_side_angstrom": 8.543, "positions_angstrom": {"B": [[5.82, 3.98, 5.88], [2.27, 7.47, 2.79], [0.04, 3.59, 6.94], [0.76, 1.19, 6.67], [6.08, 6.48, 5.23], [8.36, 5.03, 0.64], [3.94, 7.41, 5.22], [3.71, 4.49, 8.28], [6.83, 1.66, 6.73], [6.31, 3.63, 8.44], [7.76, 1.55, 4.33], [1.57, 7.95, 5.23], [7.34, 7.67, 3.45], [0.18, 4.01, 2.94], [0.69, 0.38, 2.95], [2.32, 2.94, 6.94], [5.37, 6.1, 0.46], [5.29, 8.16, 7.28], [4.6, 2.21, 7.15], [3.18, 2.41, 0.52], [1.31, 3.95, 0.46], [5.2, 0.75, 5.0], [3.52, 0.4, 0.3], [3.28, 0.68, 6.56], [7.78, 7.86, 6.21], [1.54, 5.64, 0.46]], "C": [[8.47, 5.72, 4.67], [6.66, 2.8, 1.33], [6.34, 0.3, 1.32], [4.95, 4.43, 1.9], [2.89, 1.24, 3.77], [4.21, 3.49, 4.01], [2.76, 6.03, 3.38], [1.68, 3.66, 3.23], [4.57, 7.87, 2.84], [5.53, 2.95, 3.53], [6.48, 2.99, 4.68], [7.25, 5.57, 7.18], [2.25, 5.48, 4.79], [7.31, 0.19, 0.14], [4.54, 4.54, 5.04], [7.7, 6.35, 1.25], [0.14, 4.07, 5.24], [5.93, 1.53, 1.64], [3.49, 7.44, 0.43], [3.34, 2.36, 4.78], [0.96, 7.87, 0.7], [2.21, 2.21, 2.7], [8.32, 6.69, 2.56], [1.64, 4.02, 4.72], [6.12, 3.76, 2.42], [6.25, 6.37, 1.67], [8.31, 1.47, 0.12], [0.96, 1.54, 2.02], [5.86, 5.27, 2.69], [2.1, 6.98, 0.2], [3.81, 3.88, 2.58], [2.05, 6.21, 7.47], [5.25, 5.71, 4.1], [4.93, 1.79, 2.67], [7.98, 3.15, 4.23], [1.07, 0.87, 0.66], [8.14, 7.41, 0.19], [0.94, 6.33, 6.72], [4.12, 6.67, 3.79], [8.16, 2.44, 1.3], [2.27, 1.3, 0.05], [2.63, 4.69, 2.52], [4.42, 0.69, 3.54], [1.14, 6.31, 5.29], [3.39, 5.21, 5.74], [6.01, 7.72, 2.31], [3.57, 2.54, 1.99], [8.17, 6.77, 7.29]], "N": [[3.22, 5.44, 7.05], [8.21, 2.03, 7.22], [0.45, 0.12, 5.93], [8.53, 5.5, 3.3], [0.92, 7.6, 2.15], [2.89, 8.0, 5.91], [3.59, 3.1, 7.81], [2.35, 3.07, 5.48], [6.34, 5.39, 6.3], [6.55, 1.57, 5.23], [5.23, 7.79, 5.73], [7.58, 4.49, 7.97], [1.93, 0.08, 3.87], [2.12, 1.42, 7.15], [0.18, 3.75, 1.39], [5.05, 4.65, 0.42], [6.72, 0.2, 7.3], [7.94, 0.46, 3.54], [4.72, 7.07, 8.22], [7.4, 6.98, 4.89], [1.29, 3.65, 7.62], [2.53, 4.66, 0.93], [5.91, 2.89, 7.16], [4.4, 0.77, 7.7], [3.5, 7.98, 1.83], [4.17, 1.67, 5.75]]}}, "density": {"method": "It's an input.", "g_per_cm3": 3.25}, "pressure": {"method": "The static pressure at that density, in r²SCAN+rVV10 by our DFT code.", "known_error": "It was within 1.5 GPa of VASP's in 19 films. It depends on the quench, and isn't a prediction of a deposited film's stress.", "caution": "Some of these results are doubtful; see the notes after them.", "gpa": 14.8, "notes_on_the_results": {"caution": ["At this density the quenched network is strongly compressed, so the values below aren't those of a film that is free of stress."]}}, "thermal_conductivity": {"method": "Calculated by the harmonic theory of Allen and Feldman, in r²SCAN+rVV10 without spin, by our plane-wave PAW DFT code. That relaxed the cell's atoms again at its volume, to 0.003 eV/Å, and found its force constants by perturbation theory, at 500 eV and the k-point (¼, ¼, ¼). They were interpolated to 4×4×4 wavevectors, with the long-ranged forces of the Born charges. A mode's diffusivity sums its couplings to the others by the heat flux, and we gave that sum's delta function a Gaussian's standard deviation of 2.9 meV, which is four spacings of the lower half of the modes. The modes have Bose–Einstein statistics, and the structure is frozen at every temperature. Anharmonicity, the long free paths of sound waves, any electrons' heat and a film's interfaces are left out.", "known_error": "It failed its check, and can read far too low. For 17 films of silicon nitride, silicon and carbon at room temperature, it gave a median 0.7 of the measured value, and 0.4 to 1.0 for eight in ten. It told them apart no better than one constant does. Hydrogenated silicon came out at a third of the measured value, and a bulk diamond-like carbon at under a tenth. Three carbon films read 0.8 to 1.5 at room temperature, and 0.4 to 0.9 at 100 K.", "cautions": ["Some of these results are doubtful; see the notes after them."], "at_300_k_w_per_m_k": 2.25, "along_x_y_and_z_at_300_k_w_per_m_k": [2.29, 2.21, 2.26], "by_temperature_w_per_m_k": {"100 K": 0.474, "150 K": 0.944, "200 K": 1.43, "250 K": 1.87, "300 K": 2.25, "400 K": 2.82, "500 K": 3.2, "600 K": 3.45}, "notes_on_the_results": {"cautions": ["In this cell, halving or doubling the Gaussian changes the value at 300 K by 17%.", "In this cell, halving or doubling the Gaussian changes the value at 100 K by 50%."]}}, "dielectric_response": {"method": "Perturbation theory in r²SCAN+rVV10 by our DFT code, on a shifted 2×2×2 mesh, with the ions' part from the harmonic modes at Γ. One soft mode can dominate that part in a cell.", "known_error": "These weren't checked against measurements, and defect levels in a quenched cell's gap can inflate them. In 16 cells the electronic constant was a median 7% above that of a method in VASP, and the static one 11%.", "electronic_dielectric_constant": 6.42, "static_dielectric_constant": 8.59, "mean_born_charges_e": {"B": 1.75, "C": 0.04, "N": -1.82}}, "run_times": ["r²SCAN+rVV10 relaxation, perturbation theory with a field and Allen–Feldman sums in our DFT code (100 atoms): 409 s on 16 vCPUs (AMD EPYC)."]}